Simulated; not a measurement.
{"material": "amorphous In₃₅Mg₂₉Sn₂₃Hf₁₃ oxide", "nominal_atomic_percent": {"Hf": 5.13, "In": 13.81, "Mg": 11.44, "O": 60.55, "Sn": 9.07}, "how_its_cells_were_made": "The learned potential PET-MAD-S 1.6 cooled 6 melts of about 101 atoms (starting temperature 3600 to 4100 K) at 78 to 250 K/ps, with its pressure corrected to DFT's, to 45% of their starting temperature, and then to 300 K in a few ps. VASP, in r²SCAN+rVV10 without spin, then relaxed each glass's atoms and volume at 0 K. Springs kept the hot anions from pairing. So fast a quench leaves more disorder than a real glass has, and the composition may really crystallise or unmix.", "cell": "Number 5 of 6. One cell's values scatter about the glass's.", "atoms_in_the_cell": {"Hf": 6, "In": 14, "Mg": 11, "O": 62, "Sn": 9}, "structure": {"method": "A learned potential's quench, last relaxed in r²SCAN+rVV10 by our DFT code.", "cubic_cell_side_angstrom": 10.788, "positions_angstrom": {"Hf": [[5.62, 6.5, 5.23], [6.1, 4.11, 3.1], [1.69, 10.43, 10.21], [10.7, 4.8, 2.9], [2.11, 0.1, 2.58], [8.4, 7.06, 3.42]], "In": [[6.95, 6.26, 8.28], [2.91, 5.3, 3.03], [1.64, 7.95, 7.95], [3.15, 2.7, 1.04], [8.56, 4.59, 5.69], [3.19, 0.55, 6.84], [2.63, 8.34, 4.82], [8.16, 1.58, 4.35], [1.81, 5.07, 6.4], [4.97, 6.04, 0.65], [9.91, 2.41, 10.71], [6.79, 1.48, 0.74], [4.57, 8.87, 8.1], [7.04, 8.41, 0.06]], "Mg": [[7.44, 2.93, 8.59], [7.07, 10.46, 8.57], [1.51, 7.81, 1.5], [4.7, 1.45, 9.15], [5.13, 8.65, 2.91], [4.12, 4.64, 8.58], [10.13, 7.44, 6.04], [4.74, 10.18, 0.64], [1.6, 2.51, 8.69], [10.03, 4.9, 8.29], [8.36, 4.96, 0.68]], "O": [[7.61, 6.96, 6.3], [1.21, 6.47, 2.98], [4.68, 4.57, 4.52], [10.77, 4.02, 6.71], [3.52, 1.53, 2.81], [8.78, 0.97, 0.86], [1.45, 7.05, 5.99], [4.38, 1.62, 5.44], [0.13, 9.53, 6.5], [8.35, 1.21, 8.43], [2.89, 9.27, 6.69], [2.81, 0.9, 9.01], [1.49, 4.1, 4.44], [8.21, 8.48, 1.91], [9.74, 3.71, 1.52], [0.52, 6.87, 10.76], [5.82, 10.46, 2.26], [5.52, 2.91, 8.14], [6.37, 10.48, 10.38], [6.93, 3.15, 5.32], [9.14, 8.6, 4.7], [7.79, 3.18, 10.5], [8.32, 9.59, 7.32], [4.41, 4.26, 1.94], [9.3, 0.11, 3.27], [1.37, 1.58, 6.86], [2.94, 6.39, 0.84], [6.6, 2.17, 2.86], [8.19, 4.55, 7.75], [5.35, 8.29, 6.21], [1.01, 0.99, 4.12], [8.85, 9.33, 10.25], [6.59, 8.0, 4.02], [6.74, 5.4, 1.71], [2.89, 9.73, 1.08], [3.2, 3.68, 7.03], [6.76, 0.05, 4.96], [8.32, 6.51, 10.05], [2.28, 5.93, 8.5], [1.58, 4.19, 1.58], [0.16, 1.06, 9.35], [0.26, 3.95, 9.62], [9.4, 6.11, 2.05], [1.16, 9.22, 3.6], [0.44, 9.6, 1.08], [3.73, 9.91, 3.84], [5.34, 5.4, 6.9], [5.28, 8.07, 1.05], [2.94, 3.68, 9.93], [6.39, 8.23, 8.84], [0.34, 9.29, 9.02], [2.94, 8.89, 9.39], [10.31, 6.84, 7.95], [7.16, 5.5, 4.2], [5.49, 5.53, 9.58], [4.04, 7.04, 3.91], [9.6, 3.25, 4.27], [4.75, 1.58, 0.28], [9.76, 5.98, 4.65], [9.69, 1.05, 5.85], [1.57, 1.22, 0.89], [5.16, 0.06, 7.82]], "Sn": [[5.11, 0.68, 3.79], [9.34, 10.01, 1.44], [5.07, 3.37, 6.22], [1.7, 5.22, 10.48], [0.45, 2.51, 5.34], [10.52, 10.21, 4.68], [7.27, 9.01, 5.73], [9.92, 0.11, 7.78], [9.89, 7.75, 9.69]]}}, "density": {"method": "The volume that VASP's r²SCAN+rVV10 gave after the learned potential's quench.", "known_error": "It was 4% from the measured density (root mean square) in 45 oxide glasses and dense films.", "g_per_cm3": 6.62}, "thermal_conductivity": {"method": "Calculated by the harmonic theory of Allen and Feldman, in r²SCAN+rVV10 without spin, by our plane-wave PAW DFT code. That relaxed the cell's atoms again at its volume, to 0.003 eV/Å, and found its force constants by perturbation theory, at 500 eV and Γ. They were interpolated to 4×4×4 wavevectors, with the long-ranged forces of the Born charges. A mode's diffusivity sums its couplings to the others by the heat flux, and we gave that sum's delta function a Gaussian's standard deviation of 1.1 meV, which is four spacings of the lower half of the modes. The modes have Bose–Einstein statistics, and the structure is frozen at every temperature. Anharmonicity, the long free paths of sound waves, any electrons' heat and a film's interfaces are left out.", "known_error": "It usually reads low, and it failed its check on films. For about 55 bulk oxide glasses at room temperature, it gave a median 0.8 of the measured value, and 0.65 to 1.1 for eight in ten. About a quarter of those were measured as diffusivities, which we multiplied by our own heat capacities. For 19 oxide and nitride films the median was 0.8 too, but that range was 0.5 to 1.6, and it predicted the changes between one laboratory's films no better than assuming none. In–Zn and In–Ga–Zn oxides read 0.45 to 0.75, and no oxide of Hf or Zr could be checked. Other temperatures are nearly unchecked, and the cold values can be much lower still, as Si₃N₄'s was at 100 K.", "at_300_k_w_per_m_k": 0.859, "along_x_y_and_z_at_300_k_w_per_m_k": [0.855, 0.881, 0.842], "by_temperature_w_per_m_k": {"100 K": 0.438, "150 K": 0.601, "200 K": 0.719, "250 K": 0.802, "300 K": 0.859, "400 K": 0.929, "500 K": 0.967, "600 K": 0.99}}, "dielectric_response": {"method": "Perturbation theory in r²SCAN+rVV10 by our DFT code, on a shifted 2×2×2 mesh, with the ions' part from the harmonic modes at Γ. One soft mode can dominate that part in a cell.", "known_error": "These weren't themselves checked against measurements. In 356 oxide cells both constants were a median 2% above those of a method in VASP, whose static constant erred by about 25% against measured oxides. That one was 1.6 to 1.8 times too high for five of nine films with much La or Zr, and only 0.4 to 0.6 of the four highest measured constants, those of Nb₂O₅, SrTa₂O₆, LaLuO₃ and a bismuth borate.", "electronic_dielectric_constant": 4.09, "static_dielectric_constant": 14.8, "mean_born_charges_e": {"Hf": 4.63, "In": 3.28, "Mg": 2.11, "O": -2.14, "Sn": 3.99}}, "notes_on_the_results": {"remarks": ["2 of the 6 melts showed Bragg peaks at first, and ended amorphous only when cooled again, faster."]}, "run_times": ["r²SCAN+rVV10 relaxation, perturbation theory with a field and Allen–Feldman sums in our DFT code (102 atoms): 719 s on 16 vCPUs (AMD EPYC)."]}